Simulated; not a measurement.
{"series": "The Sc vacancy on ScSi (CrB type)", "what_changes": "the face", "about": "These values are gathered from the members' own records, and the series may have further members that aren't given here. A pair of members is compared in the methods that have both. The methods disagree on it if two put it in opposite orders, each by more than any stated margin, and it's otherwise too close to tell if one is within that margin. Signs are counted likewise. A percentage is null where the mean size is within the margin. Agreement between methods doesn't show that they're right.", "quantities": [{"quantity": "its migration barrier in the easiest direction, in eV", "methods_and_checks": ["Plane-wave DFT, on the structures of each member's meta-GGA, which began from a learned potential's search. PBEsol and RPBE are single points. A migration barrier is the highest saddle of the lowest route found on which the defect advances without end, over the lowest form that has the same atoms, which needn't lie on that route. The faces are bare and relaxed, and are ideal cuts unless a note says otherwise. A plane's energy here is the mean of an ideal cut's two sides, so a single face of another plane can be lower. This method missed its lab check. The main method differed from 11 measured barriers of a metal's own adatom, on faces of Al, Cu, Ir, Rh and W, by 22% on average (9 too high), and gave no value for 1 more. Our limit for passing is 20%. Vacancies, formation energies and compounds' faces are unchecked."], "members": [{"member": "(001)", "note": "Its cell has 96 sites. In r²SCAN the Sc vacancy on (001) rests at 0 K as Si vacancy, Sc vacancy and Si adatom, which is 0.19 eV lower, and its barrier counts from there. From the route's own lowest form its barrier is 1.59 eV in r²SCAN.", "r²SCAN": 1.77, "PBEsol": 1.87, "RPBE": 1.7}, {"member": "(010)", "note": "Its cell has 64 sites.", "r²SCAN": 2.98, "PBEsol": 3.01, "RPBE": 2.79}, {"member": "(110)"}]}, {"quantity": "its activation energy in the easiest direction, with its effective formation from the bulk at the exact composition, in eV", "methods_and_checks": ["Plane-wave DFT, on the structures of each member's meta-GGA, which began from a learned potential's search. PBEsol and RPBE are single points. A migration barrier is the highest saddle of the lowest route found on which the defect advances without end, over the lowest form that has the same atoms, which needn't lie on that route. The faces are bare and relaxed, and are ideal cuts unless a note says otherwise. A plane's energy here is the mean of an ideal cut's two sides, so a single face of another plane can be lower. This method missed its lab check. The main method differed from 11 measured barriers of a metal's own adatom, on faces of Al, Cu, Ir, Rh and W, by 22% on average (9 too high), and gave no value for 1 more. Our limit for passing is 20%. Vacancies, formation energies and compounds' faces are unchecked."], "members": [{"member": "(001)", "note": "Its cell has 96 sites. In r²SCAN the Sc vacancy on (001) rests at 0 K as Si vacancy, Sc vacancy and Si adatom, which is 0.19 eV lower, and its barrier counts from there. From the route's own lowest form its barrier is 1.59 eV in r²SCAN.", "r²SCAN": 2.72, "PBEsol": 2.71, "RPBE": 2.48}, {"member": "(010)", "note": "Its cell has 64 sites.", "r²SCAN": 3.59, "PBEsol": 3.73, "RPBE": 3.32}, {"member": "(110)"}]}]}